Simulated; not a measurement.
{"material": "amorphous Na₂Si₂O₅", "defect": "Sb in place of Si", "method": "These results are calculated by density functional theory, in the hybrid HSE06 unless a key names another functional. The film is modelled by 6 periodic cells, with no surface, which were chosen from 8 for a low energy, a wide gap and few dangling bonds. First the learned potential PET-MAD-S 1.6 quenched them from the melt at about 70 K/ps, with springs to keep hot anions from pairing. r²SCAN then aged each by keeping whichever of over 100 local disturbances lowered it, and r²SCAN+rVV10 relaxed it to zero stress. Plain r²SCAN then relaxed its atoms once more. Each site is a random Si atom of a cell. The film only relaxes about the defect, and isn't melted or annealed with it, so an impurity that was there during growth may be bonded otherwise. Our plane-wave PAW DFT code relaxed each charge at fixed volume and spin, first in r²SCAN (500 eV) from distorted starts and from the neighbouring charges' structures, and then in HSE06 (450 eV) from the best of those, at the k-point (¼, ¼, ¼), with Γ too for the band edges. Spin–orbit coupling and zero-point motion are left out. Charged cells have Kumagai and Oba's correction, and vertical levels that of Gake et al., both in our own code, with the film's dielectric constants from perturbation theory in r²SCAN, at Γ in one to three of its cells.", "known_error": "In our tests, mostly on vacancies, H and main-group guests in oxides and nitrides, a site's thermodynamic level in HSE06 moved by 0.05 eV in VASP at the same structures (root mean square), by 0.2 in a cell four times as large, and by 0.2 with 60% more starts, which moved a mean of six sites by 0.1. Most hardly moved, and a few by 1 eV or more. Those starts moved HSE06's vertical levels by 0.4 eV, and formation energies in both HSE06 and r²SCAN by 0.2, apart from two sites in Si₃N₄. Where we compared them, HSE06's gaps of such cells lay from about 1.5 eV under measured ones (SiO₂ and AlN) to about 1 over (Nb₂O₅), so whether a level near an edge is in a real film's gap isn't settled.", "check_against_measurements": "In HSE06, eleven vertical levels in amorphous oxides were 0.9 eV from measured absorption, photoemission and detrapping energies (root mean square), which misses our bar of 0.6, though an absorption also has the attraction that these leave out. The error in a change was 1.2 eV, against 2.1 for predicting none. HSE06's thermodynamic levels in two silicate glasses failed against redox potentials in melts: under 80% of pairs were in order, and changes were worse than predicting none. A melt compensates each charge and these cells don't, and the errors follow the defect's charge, by about 1 eV for each unit.", "warnings": ["Some of these results are doubtful; see the notes after them."], "definitions": "A level is the Fermi level at which two relaxed charges are equal in energy, whatever barrier lies between them. A vertical level keeps the atoms of its first charge, and has no attraction between electron and hole. Each method's edges are its own highest filled and lowest empty levels of the same cell with nothing added. They can be tail states, and they and the film's own traps can lie on the miscoordinated atoms that a fast quench leaves. U is the level at which a charge gains an electron less that at which it loses one. It is given only at sites where every carrier is on or beside the defect, and the spin on the Sb changes in both steps with no bond between anions made or broken, so its mean needn't be the difference of the mean levels. A carrier counts as spread if under about half of it lies in a sphere of 15 atoms' volume. So small a cell can't hold a shallow, hydrogen-like state. A state with no unpaired electron is spin-restricted. Each method has its own state of each charge, which is the lowest that it found, except that one with a spread carrier has to be 0.7 eV lower to count, and one with a carrier trapped elsewhere 0.5 eV. Charges that weren't tried can be lower, as the film itself can trap further carriers. A bond is any contact within 0.45 Å of the covalent radii's sum that no third atom bridges at over 80°. Formation energies have the Fermi level at the method's own valence edge, and exchange atoms with rhombohedral Sb and Si. They leave out what the glass itself gained, where undoing the defect shows a gain. If the Sb held all the change, its formal valence would be the charge plus 4.", "charges_tried": ["+1", "0", "−1"], "sites": 6, "levels": [{"charges": "+1/0", "above_valence_edge_in_hse06_ev": {"mean": 2.54, "standard_deviation": 0.36, "sites": 6}, "below_conduction_edge_in_hse06_ev": {"mean": 2.68, "standard_deviation": 0.27, "sites": 6}, "above_valence_edge_by_site_in_hse06_ev": [3.14, 2.35, 2.73, 2.56, 2.32, 2.15], "above_valence_edge_in_r2scan_ev": {"mean": 1.57, "standard_deviation": 0.38, "sites": 6}}, {"charges": "0/−1", "above_valence_edge_in_hse06_ev": {"mean": 2.26, "standard_deviation": 0.36, "sites": 6}, "below_conduction_edge_in_hse06_ev": {"mean": 2.95, "standard_deviation": 0.34, "sites": 6}, "above_valence_edge_by_site_in_hse06_ev": [2.23, 2.52, 2.72, 2.27, 1.65, 2.19], "above_valence_edge_in_r2scan_ev": {"mean": 1.43, "standard_deviation": 0.34, "sites": 6}}, {"charges": "+1/−1", "above_valence_edge_in_hse06_ev": {"mean": 2.4, "standard_deviation": 0.29, "sites": 6}, "below_conduction_edge_in_hse06_ev": {"mean": 2.81, "standard_deviation": 0.22, "sites": 6}, "above_valence_edge_by_site_in_hse06_ev": [2.68, 2.44, 2.72, 2.42, 1.99, 2.17], "above_valence_edge_in_r2scan_ev": {"mean": 1.5, "standard_deviation": 0.29, "sites": 6}}], "vertical_levels": [{"from_charge": "+1", "to_charge": "0", "above_valence_edge_in_hse06_ev": {"mean": 4.76, "standard_deviation": 0.24, "sites": 6}, "below_conduction_edge_in_hse06_ev": {"mean": 0.46, "standard_deviation": 0.24, "sites": 6}, "above_valence_edge_by_site_in_hse06_ev": [5.05, 4.51, 5.07, 4.69, 4.6, 4.63]}, {"from_charge": "0", "to_charge": "+1", "above_valence_edge_in_hse06_ev": {"mean": 0.13, "standard_deviation": 0.52, "sites": 6}, "below_conduction_edge_in_hse06_ev": {"mean": 5.08, "standard_deviation": 0.4, "sites": 6}, "above_valence_edge_by_site_in_hse06_ev": [0.97, 0.12, 0.38, -0.02, -0.56, -0.1], "notes_on_hse06": ["At 3 of the 6 sites it lies within the valence band."]}, {"from_charge": "0", "to_charge": "−1", "above_valence_edge_in_hse06_ev": {"mean": 4.17, "standard_deviation": 0.53, "sites": 6}, "below_conduction_edge_in_hse06_ev": {"mean": 1.05, "standard_deviation": 0.43, "sites": 6}, "above_valence_edge_by_site_in_hse06_ev": [4.83, 4.25, 4.56, 4.07, 3.3, 3.99]}, {"from_charge": "−1", "to_charge": "0", "above_valence_edge_in_hse06_ev": {"mean": 0.55, "standard_deviation": 0.25, "sites": 6}, "below_conduction_edge_in_hse06_ev": {"mean": 4.67, "standard_deviation": 0.27, "sites": 6}, "above_valence_edge_by_site_in_hse06_ev": [0.36, 0.96, 0.47, 0.59, 0.25, 0.66]}], "u_by_charge_in_hse06_ev": {"0": {"mean": -0.28, "standard_deviation": 0.43, "sites": 6}}, "states_in_hse06": [{"charge": "+1", "sites_where_it_is_the_lowest_of_the_charges_tried_somewhere_in_the_gap": 6, "sites_by_unpaired_electrons": {"0": 6}, "bonds_of_the_added_Sb": {"O": {"mean_number": 4.8, "mean_length_angstrom": 1.95}}, "formation_energy_in_r2scan_ev": {"mean": 4.71, "standard_deviation": 0.21, "sites": 6}}, {"charge": "0", "sites_by_where_its_carriers_lie": {"on or beside the defect": 6}, "sites_where_it_is_the_lowest_of_the_charges_tried_somewhere_in_the_gap": 2, "sites_by_unpaired_electrons": {"1": 6}, "sites_by_element_with_most_spin": {"Sb": 6}, "spin_on_the_added_Sb_where_the_state_has_unpaired_electrons": {"mean": 0.38, "standard_deviation": 0.03, "sites": 6}, "bonds_of_the_added_Sb": {"O": {"mean_number": 4.2, "mean_length_angstrom": 1.99}}, "formation_energy_in_r2scan_ev": {"mean": 6.27, "standard_deviation": 0.27, "sites": 6}}, {"charge": "−1", "sites_by_where_its_carriers_lie": {"on or beside the defect": 6}, "sites_where_it_is_the_lowest_of_the_charges_tried_somewhere_in_the_gap": 6, "sites_by_unpaired_electrons": {"0": 6}, "bonds_of_the_added_Sb": {"O": {"mean_number": 3.5, "mean_length_angstrom": 2.02}, "Na": {"mean_number": 0.3, "mean_length_angstrom": 3.41}}, "formation_energy_in_r2scan_ev": {"mean": 7.71, "standard_deviation": 0.5, "sites": 6}}], "film": {"cells": 6, "atoms_in_a_cell": {"Na": 24, "O": 60, "Si": 24}, "atoms_of_all_its_cells_by_number_of_bonds_in_r2scan": {"Na": {"3": 5, "4": 32, "5": 51, "6": 34, "7": 17, "8": 4, "9": 1}, "O": {"2": 53, "3": 131, "4": 137, "5": 37, "6": 2}, "Si": {"4": 142, "5": 2}}, "density_in_r2scan_rvv10_g_per_cm3": 2.48, "static_dielectric_constant_in_r2scan": 5.89, "electronic_dielectric_constant_in_r2scan": 2.27, "gap_in_hse06_ev": 5.22, "gap_in_r2scan_ev": 4.13}, "notes_on_the_results": {"warnings": ["HSE06 often shares a hole between two O in silica, as at five of our six sites of Al there, where spin resonance finds it on one."]}, "run_times": ["a batch of r²SCAN relaxations in our DFT code, 109 runs (108 atoms): 14 to 640 s each on 16 vCPUs (AMD EPYC, Intel Xeon).", "a batch of r²SCAN single points in our DFT code, 6 runs (108 atoms): 8 to 14 s each on 16 vCPUs (AMD EPYC).", "a batch of HSE06 relaxations in our DFT code, 31 runs (108 atoms): 75 to 524 s each on 16 vCPUs (AMD EPYC, Intel Xeon).", "a batch of HSE06 single points in our DFT code, 12 runs (108 atoms): 26 to 565 s each on 16 vCPUs (AMD EPYC)."]}